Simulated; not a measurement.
{"formula": "MnInGaS4", "space_group": "R3m", "property": "orbital make-up of the electronic states", "method": {"name": "r²SCAN+rVV10, with Löwdin's projections of the states", "program": "our DFT code", "known_error": "In our tests on 61 crystals, our DFT code and VASP agreed within 0.05 eV on a centre and 1 point on a share nine times in ten, but another choice of orbitals often changes a share by 10 to 60% of itself, and typically moves a centre by 0.1 eV, or by 0.3 for an early metal's d and 0.7 for a metal's p."}, "notes": ["Our DFT code projects the states on free atoms' orbitals, made orthogonal by Löwdin's method, and our own script averages over energy, so counts and shares are approximate.", "A shell's centre is the mean energy of the middle 80% of its filled states, over all its element's atoms, and its marks are the means around their 10% and 90% points. Its count includes its share of the bonds, so a formally empty shell has one too.", "Energies are from the Fermi level, and states are counted down to −12 eV, or −17 for In 5s, In 5p, Ga 4s, Ga 4p and S 3p. A shell may have gaps between its marks, so its centre is a mean and needn't be a level. Weight in a distant band can pull a mark far out, and the centre too.", "Densities of states are of both spins, and are converged to about 5%, except beside narrow peaks and in dips. Those at the Fermi level are averaged over about 0.1 eV, so beside a steep edge they take in its tail.", "The rest of the states lies in shells that aren't named, such as most elements' outer s, or in no orbital, as between the atoms. Most metals' empty p shells aren't projected on, so their neighbours' counts and shares take in part of that weight.", "These states are calculated without spin–orbit coupling, which would split In 5p.", "The remaining notes are on the crystal's structure and ground state.", "A non-collinear magnetic order, of which none was calculated, may be lower.", "r²SCAN+rVV10 can give a metal moments that are too large, or that the real one lacks, and can choose the wrong order."], "caution": "The crystal's structure or ground state is in some doubt; see the notes after the results.", "structure": {"cell": {"a": 3.801, "c": 36.214}, "sites": [["Mn", "3a", 0, 0, 0], ["In", "3a", 0, 0, 0.228], ["Ga", "3a", 0, 0, 0.4564], ["S", "3a", 0, 0, 0.1001], ["S", "3a", 0, 0, 0.3543], ["S", "3a", 0, 0, 0.5191], ["S", "3a", 0, 0, 0.9311]], "relaxed_in": "r²SCAN+rVV10", "starting_structure": "a calculated one from the Open Quantum Materials Database"}, "values": {"filled_shells": {"Mn 3d": {"electrons_per_atom": 5.3, "centre_eV": -2.72, "lower_mark_eV": -4.3, "upper_mark_eV": -0.9}, "In 5s": {"electrons_per_atom": 0.9, "centre_eV": -7.99, "lower_mark_eV": -14.7, "upper_mark_eV": -4.9}, "In 5p": {"electrons_per_atom": 1.5, "centre_eV": null, "lower_mark_eV": null, "upper_mark_eV": -3.7}, "Ga 4s": {"electrons_per_atom": 1.0, "centre_eV": -9.49, "lower_mark_eV": -15.6, "upper_mark_eV": -5.8}, "Ga 4p": {"electrons_per_atom": 1.6, "centre_eV": null, "lower_mark_eV": null, "upper_mark_eV": -4.1}, "S 3p": {"electrons_per_atom": 4.7, "centre_eV": -4.23, "lower_mark_eV": -7.1, "upper_mark_eV": -1.9}}, "states_at_the_fermi_level_per_eV_per_atom": 0.13, "mean_states_per_eV_per_atom_in_ranges_from_the_fermi_level": {"−1.5 to 0 eV": 0.28, "−0.3 to 0 eV": 0.12, "0 to 0.3 eV": 0.13, "0 to 1.5 eV": 0.32}, "shares_at_the_fermi_level_percent": {"S 3p": 48, "Mn 3d": 34, "Ga 4s": 7, "Ga 4p": 3, "In 5s": 2, "the rest": 7}, "states_at_the_fermi_level_per_eV_per_atom_of_its_element": {"Mn 3d": 0.32, "In 5s": 0.017, "In 5p": 0.004, "Ga 4s": 0.061, "Ga 4p": 0.028, "S 3p": 0.11}}, "ground_state": {"method": "r²SCAN+rVV10", "program": "our DFT code", "energy_above_hull_meV_per_atom": 89, "magnetic_order": "antiferromagnetic"}, "notes_on_the_results": {"notes": ["Part of In 5p lies far down, among the s bands, which pull its lower mark down to −15.0 eV, and can pull its centre too, which comes out at −8.08 eV, so neither is given as a value.", "Part of Ga 4p lies far down, among the s bands, which pull its lower mark down to −15.1 eV, and can pull its centre too, which comes out at −7.97 eV, so neither is given as a value.", "Within 1.5 eV of the Fermi level the density of states, per eV and atom and averaged over about 0.1 eV, is highest (0.62) at −1.05 eV. It stays above half of that from −1.38 to −0.78 eV. Within 1.5 eV of the Fermi level it is lowest (0.081) at −0.50 eV.", "The remaining notes are on the crystal's structure and ground state.", "In its magnetic order, a distortion strains the crystal by up to 0.3% and shifts atoms by up to 0.02 Å, which is averaged out in the structure that is given.", "The ground state's bands, in r²SCAN+rVV10, touch or overlap only slightly, and that functional can close a real gap."]}, "run_times": {"this_property": ["Our DFT code, r²SCAN+rVV10 single point with density of states (14 atoms, 162 k-points, 1,020-point k-mesh for the density of states, spin-polarised): 98 s on 16 vCPUs (AMD EPYC)."]}}